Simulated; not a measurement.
{"formula": "LaMg9Zn3", "space_group": "C2/m", "property": "optical response and colour of a metal", "method": {"name": "r²SCAN", "program": "dft", "known_error": "In our tests on 21 metals, its reflectance near 633 nm missed the measured one by 4 percentage points in the median, but by 19 to 28 in copper, TiN and AuAl₂, and in an earlier test by 38 in VN."}, "notes": ["The spectrum is that of independent particles, without local fields or spin–orbit coupling. The free electrons' damping isn't calculated, but taken as 0.1 eV. The transitions between bands are smeared by 0.1 eV, and their lifetimes, which would smooth peaks and dips, are left out.", "A reflectance is a flat surface's at normal incidence, and the colour is that of its mirror reflection in daylight. They and ε are means over polarisations. The film is free-standing and has that mean ε, and the sunlight is AM1.5G. The sphere is far smaller than the wavelength, and a value for a range is a mean over photon energy.", "r²SCAN misplaces the f levels of La, so the transitions from or to them are unreliable.", "The lowest plasmon is taken as the first energy at which ε₁ rises through zero with an ε₂ under 2, or under 5 if that zero is sharp. The strongest peak of energy loss can lie far higher. Over 8 eV ε₁ often grazes zero, so the plasmon can be many eV wide, and another zero could have counted. Its energy hasn't been tested against measurement."], "values": {"unscreened_plasma_energy_of_free_electrons_eV": 4.36, "least_unscreened_plasma_energy_over_polarisations_eV": 3.55, "polarisation_of_plasmon_and_onset": "in the direction in which the crystal conducts best", "lowest_plasmon_eV": 11.19, "interband_onset_eV": null, "reflectance_percent": {"450 nm": 75, "550 nm": 76, "633 nm": 77, "650 nm": 77}, "permittivity_at_633_nm": {"ε1": -23, "ε2": 23}, "interband_ε2": {"0.5 eV": 86, "0.75 eV": 70, "1 eV": 60, "1.25 eV": 57, "1.5 eV": 46, "2 eV": 22, "3 eV": 8.2, "5 eV": 2.2}, "plasmonic_quality_−ε1/ε2_at_633_nm": 1.0, "colour_CIELAB": {"L*": 90, "a*": 1, "b*": 1, "C*": 1}, "sunlight_absorbed_by_an_opaque_piece_percent": 25, "daylight_through_a_10_nm_film_percent": 19, "width_of_hyperbolic_range_eV": 0.0, "absorption_of_a_small_sphere_in_water_um2_per_um3": {"400 to 700 nm": 11, "700 to 1350 nm": 2.5}, "mean_interband_ε2_from_800_to_2500_nm": 62}, "structure": {"cell": {"a": 5.581, "b": 14.054, "c": 7.531, "beta": 110.98}, "sites": [["La", "2a", 0, 0, 0], ["Mg", "2c", 0, 0, 0.5], ["Mg", "8j", 0.0986, 0.39, 0.2113], ["Mg", "8j", 0.172, 0.178, 0.3428], ["Zn", "2d", 0, 0.5, 0.5], ["Zn", "4e", 0.25, 0.25, 0]], "relaxed_in": "r²SCAN", "starting_structure": "a calculated one from the Alexandria database"}, "ground_state": {"method": "r²SCAN", "program": "dft", "energy_above_hull_meV_per_atom": 1, "magnetic_order": "none"}, "notes_on_the_results": {"notes": ["The free electrons' plasma energy is 4.36 eV (5.5 along a, 3.7 perpendicular to the ab plane and 3.5 along b). The plasmon is given for light polarised in the direction in which the crystal conducts best. With the transitions between bands, the lowest plasmon lies at 11.19 eV, where that polarisation's ε₁ rises through zero and ε₂, with the free electrons' part, is 0.20.", "For light polarised in the direction in which the crystal conducts best, the ε₂ of the transitions between bands is already over 1 at 0.3 eV, the lowest energy that is looked at, so no onset is given. A clear window, in which it stays under 1 just above the plasmon, is looked for only where the plasmon lies under 5 eV.", "At 633 nm, depending on the polarisation, the reflectance runs from 76 to 79%, a contrast of 3 points.", "The absorption of a small sphere of it in water has no strong, clear peak between 0.5 and 5 eV, but rises to 172 μm² per μm³ by 5 eV. The sphere's plasmon needs ε₁ near −3.5 and a small ε₂."]}, "run_times": {"this_property": ["r²SCAN single point with independent-particle optics (13 atoms, 240 k-points, 162 bands, k·p interpolation between the k-points): 65 s on 16 vCPUs (AMD EPYC)."]}}